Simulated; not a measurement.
{"material": "amorphous Sn₅₅Ga₂₁In₁₉Zn₅ oxide", "family": "amorphous oxide semiconductors", "design": {"base": "Sn", "second": "Zn", "second_percent": 5, "third": "Ga", "third_percent": 21, "fourth": "In", "fourth_percent": 19}, "nominal_atomic_percent": {"Ga": 7.64, "In": 6.91, "O": 63.64, "Sn": 20.0, "Zn": 1.82}, "method": "One cell of this glass, which learned potentials quenched from the melt and DFT then relaxed. One cell's values scatter about the glass's. Springs kept the hot anions from pairing. So fast a quench leaves more disorder than a real glass has, and the composition may really crystallise or unmix. VASP then calculated the cells in r²SCAN+rVV10 at one k-point, without spin. A cell counts as relaxed if no force is over 0.15 eV/Å. A learned potential proposes how the ions follow a strain or a field, and directions in which it slides are pinned. That can leave one cell's modulus a fifth too high. The moduli are Voigt's averages, an upper bound. Neighbours are counted within 1.32 times the cation's usual distance to its three nearest anions, and their means are over the cations. The mean bond length averages each kind of bond's median. The formation energy is from the elements' crystals and molecules, whose runs had their own cutoff and k-meshes, with no correction. The electrons' responses are plain r²SCAN's. The spectrum is of independent electrons on a finer mesh, with the empty bands raised by HSE06's shift. Tauc's line is fitted where α is 30,000 to 200,000 per cm, and no gap is given where it ends well below the cells' lowest transitions. The index is at 633 nm, from ε∞ in a finite field, with that spectrum's dispersion.", "check_against_measurements": {"summary": "Against measurements on dense films and bulk glasses of oxides and oxynitrides, this method's mean error, and its root-mean-square error in a change, were: density 1% low and 5% (45 cases); Young's modulus 18% low and 21% (29 cases); index 1% high and 3% (34 cases); dielectric constant κ 3% low and 37% (76 cases); Tauc gap 13% low and 23% (31 cases, and 1 with no value). Over amorphous materials of all sorts, they were 1% high and 2% for 50 bond lengths, and 1% high and 13% for 53 coordination numbers. No formation energy or thermal conductivity was compared.", "properties": {"density": {"bar": "met", "least_change_taken_as_resolved": "12%"}, "Young's modulus": {"bar": "missed, with an error in a change of 21% (23% among films), against a bar of 11% and 64% for predicting no change", "least_change_taken_as_resolved": "26%"}, "refractive index": {"bar": "missed, with an error in a change of 4.1% among films, against a bar of 3.5% and 19% for predicting no change", "least_change_taken_as_resolved": "7%"}, "dielectric constant κ": {"bar": "missed, with an error in a change of 37% (45% among films), against a bar of 15% and 90% for predicting no change", "least_change_taken_as_resolved": "57%"}, "mean bond length": {"bar": "missed, with an error in a change of 2.7% among films, against a bar of 2% and 22% for predicting no change", "least_change_taken_as_resolved": "4%"}, "mean coordination number": {"bar": "missed, with an error in a change of 13% (15% among films), against a bar of 10% and 69% for predicting no change", "least_change_taken_as_resolved": "17%"}}}, "atoms_in_the_cell": {"Ga": 8, "In": 6, "O": 63, "Sn": 20, "Zn": 2}, "density_g_per_cm3": 6.191, "youngs_modulus_gpa": 112.016, "mean_coordination": 5.306, "mean_bond_length_angstrom": 2.039, "formation_energy_ev_per_atom": -1.799, "bulk_modulus_gpa": 108.695, "shear_modulus_gpa": 42.167, "failures": [], "structure_from_the_learned_potential": {"cubic_cell_side_angstrom": 10.856, "positions_angstrom": {"Ga": [[9.924, 9.857, 1.763], [9.566, 2.435, 4.333], [1.423, 4.205, 5.333], [1.487, 10.43, 4.13], [7.165, 6.191, 8.96], [5.728, 1.1, 2.6], [4.488, 7.302, 7.225], [1.575, 5.36, 9.88]], "In": [[6.789, 7.566, 5.115], [4.391, 6.528, 10.242], [9.398, 0.016, 9.273], [6.456, 9.804, 0.455], [3.952, 10.464, 8.149], [8.077, 4.483, 6.339]], "O": [[7.212, 0.773, 1.523], [5.519, 8.659, 6.566], [0.623, 0.01, 5.888], [8.219, 9.044, 1.512], [2.71, 1.243, 0.336], [2.81, 0.704, 3.754], [5.693, 5.245, 3.476], [2.063, 9.405, 1.802], [7.618, 9.69, 9.522], [10.283, 8.205, 5.98], [7.949, 4.642, 8.367], [10.516, 8.971, 8.733], [3.096, 8.457, 7.731], [2.424, 7.413, 10.582], [2.186, 10.118, 9.618], [1.813, 3.546, 7.081], [5.571, 7.118, 8.708], [3.94, 6.304, 5.778], [1.002, 5.62, 0.81], [0.648, 6.538, 8.735], [0.708, 7.507, 3.505], [4.27, 5.299, 1.069], [10.191, 3.204, 0.145], [9.347, 5.475, 1.831], [7.713, 9.389, 5.449], [8.417, 6.645, 4.053], [10.561, 8.231, 0.973], [8.706, 6.804, 9.834], [8.822, 10.651, 7.309], [1.822, 3.498, 9.777], [4.99, 3.655, 7.286], [7.015, 6.44, 1.587], [5.803, 0.243, 4.217], [9.754, 5.67, 6.544], [1.299, 6.08, 5.718], [2.946, 1.36, 7.7], [10.035, 0.437, 0.509], [8.44, 3.903, 4.409], [7.562, 2.506, 7.003], [5.033, 8.055, 0.701], [5.879, 2.816, 4.704], [5.883, 0.308, 7.325], [3.221, 5.388, 8.921], [7.874, 1.864, 9.824], [3.078, 6.806, 2.782], [6.142, 4.836, 10.015], [6.405, 5.663, 6.012], [0.135, 2.687, 5.48], [10.53, 10.199, 3.513], [9.679, 2.52, 2.527], [4.897, 2.622, 9.772], [5.345, 8.13, 3.745], [3.073, 3.884, 4.499], [2.718, 9.154, 4.79], [8.578, 0.993, 4.861], [7.853, 7.525, 7.521], [4.83, 10.441, 1.869], [1.471, 2.869, 1.797], [7.214, 3.554, 1.5], [4.674, 2.501, 2.082], [0.172, 1.335, 8.86], [4.832, 10.248, 10.003], [0.221, 4.749, 3.85]], "Sn": [[10.321, 6.503, 4.757], [9.579, 10.103, 5.479], [1.021, 1.645, 7.049], [1.548, 8.377, 9.023], [5.336, 3.688, 0.66], [0.03, 4.176, 1.911], [5.079, 6.822, 2.297], [9.794, 7.252, 7.868], [1.51, 7.475, 1.602], [8.566, 2.111, 0.85], [3.371, 3.352, 8.421], [7.117, 9.487, 7.54], [4.897, 4.441, 5.28], [2.508, 7.218, 4.653], [7.653, 5.001, 2.928], [6.661, 3.102, 8.725], [0.961, 1.961, 10.78], [6.66, 1.281, 5.678], [8.779, 7.195, 0.901], [3.321, 10.26, 0.502]], "Zn": [[4.323, 9.879, 3.842], [2.917, 2.465, 3.016]]}}, "structure_relaxed_by_dft": {"cubic_cell_side_angstrom": 10.848, "positions_angstrom": {"Ga": [[9.923, 9.85, 1.754], [9.561, 2.427, 4.322], [1.425, 4.208, 5.328], [1.485, 10.429, 4.122], [7.156, 6.178, 8.944], [5.731, 1.104, 2.604], [4.47, 7.285, 7.229], [1.574, 5.349, 9.863]], "In": [[6.779, 7.549, 5.129], [4.385, 6.532, 10.24], [9.386, 0.021, 9.262], [6.445, 9.797, 0.457], [3.951, 10.443, 8.131], [8.088, 4.468, 6.335]], "O": [[7.217, 0.775, 1.514], [5.491, 8.668, 6.575], [0.621, 0.011, 5.888], [8.211, 9.04, 1.508], [2.718, 1.246, 0.338], [2.814, 0.725, 3.777], [5.697, 5.243, 3.48], [2.046, 9.408, 1.808], [7.611, 9.68, 9.521], [10.27, 8.203, 5.978], [7.954, 4.62, 8.367], [10.496, 8.97, 8.725], [3.068, 8.437, 7.724], [2.422, 7.418, 10.578], [2.169, 10.116, 9.619], [1.815, 3.55, 7.081], [5.568, 7.127, 8.709], [3.943, 6.292, 5.767], [1.006, 5.616, 0.808], [0.643, 6.532, 8.729], [0.703, 7.509, 3.502], [4.262, 5.291, 1.073], [10.186, 3.21, 0.131], [9.345, 5.479, 1.827], [7.706, 9.367, 5.45], [8.411, 6.636, 4.056], [10.557, 8.22, 0.96], [8.704, 6.796, 9.82], [8.806, 10.651, 7.301], [1.835, 3.489, 9.78], [4.988, 3.637, 7.273], [7.006, 6.441, 1.579], [5.816, 0.223, 4.214], [9.752, 5.666, 6.542], [1.3, 6.086, 5.724], [2.942, 1.353, 7.694], [10.037, 0.44, 0.501], [8.43, 3.895, 4.4], [7.564, 2.492, 6.99], [5.023, 8.056, 0.71], [5.877, 2.803, 4.683], [5.875, 0.324, 7.323], [3.233, 5.385, 8.904], [7.878, 1.861, 9.805], [3.074, 6.799, 2.783], [6.126, 4.838, 10.001], [6.404, 5.644, 6.028], [0.135, 2.683, 5.478], [10.515, 10.197, 3.508], [9.672, 2.526, 2.514], [4.895, 2.611, 9.76], [5.331, 8.115, 3.762], [3.078, 3.888, 4.493], [2.714, 9.153, 4.798], [8.57, 0.982, 4.846], [7.839, 7.515, 7.511], [4.825, 10.438, 1.871], [1.47, 2.864, 1.797], [7.213, 3.558, 1.494], [4.672, 2.502, 2.075], [0.168, 1.345, 8.846], [4.827, 10.235, 9.987], [0.221, 4.748, 3.847]], "Sn": [[10.315, 6.503, 4.756], [9.567, 10.096, 5.477], [1.022, 1.646, 7.042], [1.534, 8.376, 9.024], [5.333, 3.687, 0.654], [0.036, 4.177, 1.903], [5.076, 6.818, 2.301], [9.783, 7.246, 7.862], [1.509, 7.471, 1.606], [8.565, 2.114, 0.84], [3.373, 3.342, 8.415], [7.103, 9.484, 7.542], [4.9, 4.427, 5.275], [2.512, 7.22, 4.655], [7.653, 5.001, 2.923], [6.657, 3.086, 8.706], [0.962, 1.951, 10.77], [6.659, 1.271, 5.668], [8.771, 7.191, 0.892], [3.316, 10.251, 0.505]], "Zn": [[4.325, 9.874, 3.854], [2.919, 2.473, 3.012]]}}, "run_times": ["melt and quench on the learned potential PET-MAD-S 1.6 (with VASP's single points, to correct its pressure), 6 runs (99 to 102 atoms): 2,715 to 8,026 s each on 16 vCPUs (AMD EPYC, Intel Xeon).", "r²SCAN+rVV10 relaxation in VASP, 6 runs (99 to 102 atoms): 993 to 14,729 s each on 16 vCPUs (AMD EPYC, Intel Xeon).", "r²SCAN response to a field in VASP, 4 runs (99 to 102 atoms): 1,864 to 3,692 s each on 16 vCPUs (AMD EPYC).", "r²SCAN+rVV10 force constants in VASP, 4 runs (99 to 102 atoms): 1,389 to 2,350 s each on 16 vCPUs (AMD EPYC, Intel Xeon).", "r²SCAN+rVV10 elastic constants in VASP, 6 runs (99 to 102 atoms): 2,336 to 5,207 s each on 16 vCPUs (AMD EPYC).", "HSE06 levels in VASP, 4 runs (99 to 102 atoms): 227 to 371 s each on 16 vCPUs (AMD EPYC).", "r²SCAN optical spectrum in VASP, 4 runs (99 to 102 atoms): 1,665 to 3,148 s each on 16 vCPUs (AMD EPYC, Intel Xeon)."]}